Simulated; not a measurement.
{"material": "amorphous SiO₂/largely crystalline HfO₂ with an oxide layer of 75% Y and 25% Gd", "family": "dipole layers between amorphous silica and largely crystalline hafnia", "design": {"dopant": "Y", "codopant": "Gd", "share": 25}, "added_cations_1e14_per_cm2": {"Gd": 1.81, "Y": 5.44}, "method": "Learned potentials made this structure. NEP89 quenched the two films, and PET-MAD relaxed them, and then, with every mass set to 25 u, melted the middle of the stack at 5000 K, held it at 3200 K for 4.5 ps, cooled it to 1400 K in 9 ps and then to 100 K, and relaxed it. r²SCAN in VASP at 420 eV (PAW, Γ point, dipole correction) then relaxed it for up to 12 steps, towards 0.12 eV/Å. Atoms tagged 0 stayed where the potentials put them, and those tagged 2 moved as one body. A threshold shift is the vacuum step of a blank, which is the same stack with a layer of HfO₂, less this stack's. The learned potential is poor for open 4f shells, so it melted Y in place of Gd, and only the DFT relaxation tells the two apart. There Gd is trivalent, with its 4f electrons held in the core, so their levels are left out of the gap. Our DFT code has no PAW file of Eu, Gd or Yb with 4f in the core, so VASP calculated these cells. The undoped ones are our DFT code's.", "check_against_measurements": "This method missed its check: for six elements, differences between mean shifts were 0.32 V off, where 0.25 was allowed and predicting no change gives 0.44. That supports a large change's direction, and not its size. The other quantities are unchecked. Measured with Gd alone, in other stacks: about −0.35 V from a cap of unknown dose, though +0.11 V without the gate's silicon overlayer (Caraveo-Frescas et al., Applied Physics Letters, 2012). Measured with Y alone, in other stacks: −0.14 V for 0.1 nm of its oxide, and −0.22 V for 0.7 nm (Zheng et al., IEEE Transactions on Electron Devices, 2022).", "limits": "There is no silicon channel, gate metal or fixed charge, and the layer was put at the interface by hand. The potentials have no explicit long-range electrostatics. PET-MAD's energies favour large dipoles more than r²SCAN's do, so it probably exaggerates differences between layers. The slab's free faces can set its gap. The melt's height is fixed by an assumed volume for each oxide, which the added thickness mostly repeats.", "note": "This is one small glass. Its step scatters from glass to glass by 0.6 to 1.2 V, depending on the layer, so only the mean of many is a prediction. A state's shares are of its weight inside VASP's PAW spheres, and another division would give other shares.", "zero_of_the_shifts": "The blank only adds HfO₂ to HfO₂, which should shift nothing, yet its vacuum step lies 0.26 ± 0.05 V from that of the stack with no layer, for an unknown cause. So the zero of these shifts is unsure by about that much, and those from the blank were mostly more negative than the measured ones.", "threshold_shift_of_all_cells_V": {"mean": -0.417, "standard_error": 0.066, "cells": 128, "mean_from_the_stack_with_no_layer": -0.152}, "r2SCAN": {"vacuum_step_hafnia_less_silica_eV": -2.077, "slab_gap_eV": 3.897, "highest_filled_state_shares": {"Si": 0.01, "O": 0.94, "Hf": 0.02, "Gd": 0.0, "Y": 0.03}, "lowest_empty_state_shares": {"Si": 0.0, "O": 0.14, "Hf": 0.86, "Gd": 0.0, "Y": 0.0}, "threshold_shift_V": 0.056, "largest_force_left_eV_per_angstrom": 0.079, "dopants": {"Gd": {"effective_coordination_number": 5.47, "oxygen_bond_angstrom": 2.3, "share_of_its_oxygens_on_Si": 0.33, "share_of_its_oxygens_on_Hf": 0.67}, "Y": {"effective_coordination_number": 5.19, "oxygen_bond_angstrom": 2.281, "share_of_its_oxygens_on_Si": 0.58, "share_of_its_oxygens_on_Hf": 0.5}}, "Si_O_Si_bridges": 40, "oxygens_on_one_Si": 16, "O_O_bonds": 0}, "structure_from_the_learned_potentials": {"cell_angstrom": [10.5, 10.5, 29.0], "elements": "Si O O Si O O Si O O O O O O O O O O O Si Si O Si O O O O Si Si O O Si O O Si Si O Si O Si Si O O O O Si Si O O O O O O O Si Si O O O Si Si Si O O Si O O O Si O O O Si O Hf Hf O Hf O O O Hf O O Hf O O O O O O Hf Hf Hf O O O O Hf O Hf Hf O O Hf Hf O O Hf O Hf Hf O Hf O Hf O Hf O O O O O Hf O O Hf O O O Hf O O O O O O O O O O O Hf O Hf O O Gd O O Gd O Y O O O Y O Y O Y O Y O Y", "tags": "11011001011100100110111101100100010001010000011110010010001101101000101011122212211221222112121122221112122112222112111122112212112121122122111211111111111111111111", "positions_angstrom": [[5.152, 9.484, 10.968], [3.6, 6.814, 9.535], [6.627, 9.704, 5.281], [7.285, 8.168, 15.544], [0.593, 3.516, 13.783], [6.718, 4.893, 7.475], [4.509, 2.993, 8.188], [5.888, 2.907, 9.015], [7.6, 8.615, 7.573], [7.878, 3.782, 14.332], [5.197, 5.592, 11.305], [8.981, 8.457, 9.73], [5.556, 5.339, 5.138], [1.045, 4.351, 5.798], [4.085, 9.973, 9.836], [8.348, 3.036, 8.138], [1.243, 9.675, 5.412], [7.473, 4.586, 10.122], [0.971, 6.257, 11.073], [0.204, 8.68, 6.188], [4.565, 8.088, 11.564], [7.069, 2.874, 15.44], [5.41, 10.386, 12.317], [0.287, 10.297, 9.964], [4.457, 6.346, 7.257], [6.553, 9.432, 10.107], [3.949, 6.656, 11.103], [7.862, 9.688, 6.358], [9.864, 2.401, 6.101], [0.7, 4.991, 10.045], [4.021, 10.445, 8.298], [7.293, 3.114, 5.69], [2.915, 6.08, 5.164], [0.931, 3.402, 9.754], [3.371, 5.82, 8.32], [4.822, 3.277, 6.608], [7.117, 3.914, 8.718], [10.261, 2.429, 10.391], [1.555, 5.878, 6.054], [6.816, 5.85, 10.906], [3.652, 4.265, 8.737], [3.831, 10.454, 5.177], [1.917, 5.953, 7.635], [3.85, 1.557, 8.387], [6.113, 4.17, 6.136], [10.165, 0.892, 10.996], [6.853, 6.982, 9.727], [7.492, 5.986, 12.344], [7.893, 9.344, 14.624], [1.891, 1.73, 6.03], [5.171, 9.845, 7.316], [2.198, 2.994, 10.699], [8.015, 0.734, 6.846], [0.844, 2.901, 6.535], [4.145, 7.683, 15.148], [9.223, 9.119, 5.68], [2.683, 10.059, 7.462], [0.941, 3.118, 8.148], [0.027, 8.799, 9.401], [7.466, 8.397, 9.215], [2.395, 0.167, 5.975], [10.479, 6.147, 12.309], [5.616, 8.378, 15.55], [8.362, 2.306, 6.667], [7.667, 6.655, 15.087], [4.749, 7.971, 5.258], [0.517, 7.113, 5.797], [4.431, 6.442, 5.643], [0.867, 7.64, 10.173], [0.293, 8.938, 7.795], [8.675, 0.613, 11.473], [5.069, 9.499, 5.717], [3.156, 0.701, 16.424], [6.42, 2.009, 19.691], [8.988, 7.323, 18.395], [3.728, 9.113, 22.043], [4.846, 7.364, 22.332], [6.211, 0.361, 23.804], [2.324, 0.296, 19.88], [3.727, 5.618, 22.043], [4.843, 0.363, 22.329], [5.157, 5.906, 18.11], [7.472, 0.219, 19.097], [7.509, 9.107, 23.433], [3.728, 2.115, 22.041], [10.265, 8.955, 18.059], [8.979, 5.61, 22.044], [6.255, 2.107, 21.846], [8.653, 0.357, 23.854], [3.256, 8.972, 14.661], [1.471, 5.516, 16.553], [2.26, 9.111, 23.436], [1.677, 2.479, 12.553], [3.404, 3.865, 23.856], [4.911, 9.161, 18.284], [5.374, 3.899, 20.046], [8.653, 3.856, 23.853], [4.843, 3.866, 22.329], [8.658, 7.359, 23.86], [7.506, 2.106, 23.43], [1.078, 9.17, 19.684], [2.38, 9.086, 18.022], [2.691, 4.029, 16.069], [2.258, 2.114, 23.432], [3.747, 7.429, 18.503], [0.962, 3.864, 23.805], [8.98, 9.107, 22.043], [1.126, 5.796, 19.795], [7.555, 7.578, 19.747], [10.097, 7.359, 22.335], [10.093, 3.858, 22.33], [1.009, 9.102, 21.852], [7.508, 5.608, 23.433], [10.333, 0.307, 20.206], [6.307, 9.223, 19.719], [3.41, 7.366, 23.862], [1.045, 1.947, 19.697], [10.37, 2.005, 18.041], [2.326, 7.468, 19.985], [5.084, 0.371, 20.25], [6.256, 9.105, 21.848], [6.216, 7.359, 23.806], [3.682, 0.486, 18.358], [8.032, 3.059, 19.424], [6.212, 3.862, 23.804], [2.258, 5.614, 23.435], [7.878, 8.452, 17.067], [1.005, 2.107, 21.848], [7.978, 5.466, 18.342], [9.232, 3.786, 18.015], [6.256, 5.609, 21.847], [2.521, 6.193, 11.709], [1.006, 5.608, 21.85], [0.188, 3.902, 19.992], [8.09, 2.497, 16.692], [3.404, 0.365, 23.854], [8.978, 2.106, 22.04], [10.259, 7.358, 20.176], [0.966, 7.358, 23.811], [0.962, 0.363, 23.805], [3.249, 7.13, 16.448], [6.368, 5.709, 19.649], [5.062, 7.338, 20.204], [10.094, 0.358, 22.33], [2.551, 5.475, 18.399], [10.472, 4.135, 16.297], [4.338, 0.432, 14.593], [2.623, 2.401, 18.526], [0.634, 0.866, 12.313], [4.256, 3.859, 17.584], [2.886, 1.799, 13.929], [1.395, 8.994, 16.019], [5.799, 3.826, 15.842], [6.478, 1.49, 14.719], [5.231, 1.873, 18.082], [9.683, 5.298, 14.044], [0.59, 6.879, 15.416], [6.224, 5.369, 14.034], [0.194, 0.284, 15.87], [1.347, 2.259, 15.812], [4.41, 6.472, 14.171], [9.047, 0.292, 17.325], [10.493, 5.875, 18.102], [7.454, 0.253, 13.091]]}, "structure_after_r2SCAN": {"cell_angstrom": [10.5, 10.5, 29.0], "elements": "Si O O Si O O Si O O O O O O O O O O O Si Si O Si O O O O Si Si O O Si O O Si Si O Si O Si Si O O O O Si Si O O O O O O O Si Si O O O Si Si Si O O Si O O O Si O O O Si O Hf Hf O Hf O O O Hf O O Hf O O O O O O Hf Hf Hf O O O O Hf O Hf Hf O O Hf Hf O O Hf O Hf Hf O Hf O Hf O Hf O O O O O Hf O O Hf O O O Hf O O O O O O O O O O O Hf O Hf O O Gd O O Gd O Y O O O Y O Y O Y O Y O Y", "tags": "11011001011100100110111101100100010001010000011110010010001101101000101011122212211221222112121122221112122112222112111122112212112121122122111211111111111111111111", "positions_angstrom": [[5.145, 9.538, 10.922], [3.659, 6.793, 9.544], [6.627, 9.704, 5.281], [7.016, 8.381, 15.277], [0.339, 3.572, 13.561], [6.718, 4.893, 7.475], [4.509, 2.993, 8.188], [5.885, 2.919, 9.029], [7.6, 8.615, 7.573], [7.656, 3.878, 14.05], [5.26, 5.656, 11.363], [8.998, 8.535, 9.747], [5.556, 5.339, 5.138], [1.045, 4.351, 5.798], [4.038, 9.953, 9.818], [8.348, 3.036, 8.138], [1.243, 9.675, 5.412], [7.484, 4.608, 10.11], [1.009, 6.365, 11.019], [0.204, 8.68, 6.188], [4.631, 8.133, 11.541], [6.868, 3.034, 15.205], [5.347, 10.529, 12.201], [0.288, 10.405, 9.86], [4.457, 6.346, 7.257], [6.548, 9.487, 10.069], [3.982, 6.706, 11.123], [7.862, 9.688, 6.358], [9.864, 2.401, 6.101], [0.768, 5.094, 9.985], [4.021, 10.445, 8.298], [7.293, 3.114, 5.69], [2.915, 6.08, 5.164], [1.014, 3.507, 9.713], [3.371, 5.82, 8.32], [4.822, 3.277, 6.608], [7.117, 3.914, 8.718], [10.388, 2.546, 10.47], [1.555, 5.878, 6.054], [6.877, 5.897, 10.879], [3.652, 4.265, 8.737], [3.831, 10.454, 5.177], [1.917, 5.953, 7.635], [3.85, 1.557, 8.387], [6.113, 4.17, 6.136], [10.169, 0.955, 10.928], [6.889, 7.026, 9.718], [7.588, 6.042, 12.299], [7.726, 9.421, 14.274], [1.891, 1.73, 6.03], [5.171, 9.845, 7.316], [2.296, 3.117, 10.633], [8.015, 0.734, 6.846], [0.844, 2.901, 6.535], [3.921, 7.928, 14.818], [9.223, 9.119, 5.68], [2.683, 10.059, 7.462], [0.941, 3.118, 8.148], [0.041, 8.875, 9.387], [7.49, 8.448, 9.211], [2.395, 0.167, 5.975], [10.465, 6.283, 12.198], [5.36, 8.688, 15.228], [8.362, 2.306, 6.667], [7.322, 6.823, 14.968], [4.749, 7.971, 5.258], [0.517, 7.113, 5.797], [4.431, 6.442, 5.643], [0.933, 7.755, 10.142], [0.293, 8.938, 7.795], [8.641, 0.76, 11.289], [5.069, 9.499, 5.717], [2.851, 0.886, 16.127], [6.193, 2.305, 19.309], [8.758, 7.628, 18.04], [3.514, 9.425, 21.644], [4.631, 7.676, 21.932], [5.996, 0.674, 23.405], [2.089, 0.583, 19.509], [3.512, 5.93, 21.644], [4.629, 0.675, 21.93], [4.959, 6.232, 17.742], [7.237, 0.532, 18.767], [7.295, 9.419, 23.033], [3.514, 2.427, 21.642], [10.019, 9.254, 17.723], [8.764, 5.922, 21.644], [6.04, 2.419, 21.446], [8.439, 0.669, 23.455], [3.024, 9.187, 14.285], [1.225, 5.858, 16.226], [2.046, 9.424, 23.037], [1.518, 2.581, 12.38], [3.19, 4.177, 23.456], [4.675, 9.456, 17.924], [5.139, 4.206, 19.663], [8.439, 4.168, 23.454], [4.629, 4.178, 21.93], [8.444, 7.671, 23.461], [7.291, 2.419, 23.031], [0.851, 9.458, 19.306], [2.141, 9.334, 17.691], [2.412, 4.354, 15.742], [2.043, 2.426, 23.032], [3.512, 7.725, 18.158], [0.747, 4.176, 23.406], [8.766, 9.419, 21.644], [0.907, 6.119, 19.426], [7.329, 7.878, 19.389], [9.883, 7.671, 21.936], [9.879, 4.171, 21.931], [0.794, 9.414, 21.453], [7.294, 5.92, 23.033], [10.114, 0.624, 19.809], [6.088, 9.515, 19.328], [3.195, 7.678, 23.463], [0.843, 2.247, 19.332], [10.202, 2.345, 17.676], [2.097, 7.768, 19.646], [4.862, 0.666, 19.874], [6.042, 9.417, 21.449], [6.002, 7.671, 23.406], [3.458, 0.763, 18.017], [7.791, 3.383, 19.088], [5.997, 4.174, 23.404], [2.043, 5.926, 23.036], [7.583, 8.766, 16.79], [0.79, 2.419, 21.448], [7.781, 5.771, 18.018], [9.036, 4.108, 17.722], [6.041, 5.921, 21.448], [2.533, 6.277, 11.697], [0.792, 5.92, 21.45], [-0.045, 4.211, 19.616], [7.885, 2.776, 16.472], [3.19, 0.677, 23.455], [8.763, 2.418, 21.64], [10.028, 7.668, 19.81], [0.752, 7.67, 23.412], [0.748, 0.676, 23.406], [3.033, 7.406, 16.127], [6.152, 6.015, 19.267], [4.84, 7.644, 19.828], [9.88, 0.67, 21.931], [2.335, 5.786, 18.065], [10.189, 4.494, 15.962], [4.195, 0.622, 14.347], [2.425, 2.691, 18.193], [0.622, 0.851, 12.251], [4.017, 4.164, 17.24], [2.786, 2.092, 13.74], [1.168, 9.329, 15.637], [5.574, 3.986, 15.528], [6.36, 1.589, 14.588], [5.005, 2.132, 17.711], [9.423, 5.385, 13.762], [0.378, 7.248, 15.154], [6.007, 5.506, 13.821], [-0.089, 0.594, 15.543], [1.085, 2.554, 15.547], [4.238, 6.67, 13.916], [8.844, 0.608, 17.056], [10.278, 6.207, 17.762], [7.393, 0.47, 12.911]]}, "run_times": ["melt and quench of 2 cells with the learned potential PET-MAD, 64 runs (164 atoms): 2,762 to 4,802 s each on 4 vCPUs (AMD EPYC, Intel Xeon).", "r²SCAN relaxation in VASP, 128 runs (164 atoms): 996 to 7,577 s each on 16 vCPUs (AMD EPYC, Intel Xeon).", "HSE06 single point in VASP, 4 runs (164 atoms): 1,537 to 2,194 s each on 16 vCPUs (AMD EPYC, Intel Xeon)."]}